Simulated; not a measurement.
{"material": "amorphous Ta₂O₅ on Ga₂AsSb", "family": "amorphous insulators on silicon, germanium and other cubic channels", "design": {"channel": "Ga2AsSb", "host": "Ta", "guest": null, "share": 0.2, "nitrogen": 0}, "what": "one periodic stack of amorphous Ta₂O₅ and Ga₂AsSb(001), with two interfaces", "formula": "Ga48Ta38As20O107Sb20", "method": "A stack is periodic, with two abrupt interfaces on Ga₂AsSb(001), and has no native oxide, interlayer, hydrogen or fixed charge. Both of the channel's faces end in Ga. The insulator has just enough extra anions to take the electrons of the faces' cut bonds. The channel is an unstrained, ordered cell of eight atoms, and not a random alloy. The insulator was melted and quenched between the faces by the learned potential PET-MAD, with every mass set to 25 u, under restraints that keep the channel whole, its back bonds free of anions, the anions apart and the film unpolarised. Then r²SCAN relaxed it for up to about eight steps at one k-point, with the channel's inner planes held, and lined up the two sides by the potentials at their atoms. The insulator's edges are medians over 6 cells of the glass alone, which PET-MAD quenched and r²SCAN relaxed. They are from PBE0 with 1/ε∞ of exact exchange, in one snapshot of PET-MAD's zero-point and 300 K vibrations. The channel's edges are HSE06's at r²SCAN's lattice, with the valence edge raised as spin–orbit coupling raises r²SCAN's. The code is our DFT code, but for the channel's lattice and spin–orbit shift and the glass's ε∞, which are VASP's.", "check_against_measurements": {"summary": "This method failed its check, against internal photoemission from one group on 12 channels and photoemission from seven groups on silicon. Between channels, a change in the insulator's conduction edge over the channel's valence edge was 0.68 eV off (root mean square), where 0.5 was allowed and predicting no change gives 0.70. A change of insulator was 0.69 eV off for electrons, against 0.64, and 0.87 for holes, against 0.92. Without silica, both were about twice as far off as predicting no change. Against internal photoemission, the conduction edges of insulators other than silica lay 0.5 eV too low on silicon, on average, and 0.5 eV too high on germanium. Barriers for holes were 0.7 eV too high on average, and Al₂O₃'s and HfO₂'s on silicon 0.9 to 2.3 eV too high. Nine of the alloy channels weren't compared, SiGe among them. The channel's gap, which the barrier for electrons subtracts, is unchecked, as are the density, the permittivity and the bonds.", "properties": {}}, "caveats": ["The potential feels no long-range field, and it sets where the ions near the interface end up, and so the interface's dipole. Melting eight pairs again in r²SCAN moved their mean barriers by up to 0.7 eV, and the standard errors leave that out.", "A stack has a gap if r²SCAN gives it over 0.3 eV at its one k-point. The others are averaged in, and the mean is unsound if they are the majority.", "By our own rule, a cell is partly crystallised if its cations' strongest Bragg peak is over half a perfect crystal's. Glassy ones have 0.15 to 0.4 of it, and some lie between.", "The hybrid's gaps of these glasses can miss those of real films by about 2 eV either way. Silica's is 9.9 eV against a measured 8.9 (Afanas'ev and Stesmans, 2000)."], "this_stack": {"electron_barrier_ev": 1.439, "hole_barrier_ev": 3.835, "r2scan_gap_at_one_k_point_ev": 1.195}, "mean_of_all_stacks": {"electron_barrier_ev": 1.516, "hole_barrier_ev": 3.758, "percent_with_a_gap": 100.0}, "partly_crystallised": false, "strongest_bragg_peak_of_the_cations": 0.258, "mean_atom_of_the_channel_faces": {"bonds_to_insulator_anions": 2.125, "bonds_to_insulator_cations": 0.125, "bonds_along_the_face": 0.0, "share_with_under_four_bonds": 0.062}, "largest_force_left_ev_angstrom": 0.1, "quench_ps": 13.8, "structure_from_learned_potential": {"lattice_angstrom": [[11.814, 0.0, 0.0], [0.0, 11.814, 0.0], [0.0, 0.0, 33.367]], "sites_fractional": [["Ga", 0.0277, 0.0187, 0.4445], ["Ga", 0.2134, 0.2294, 0.4447], ["Ga", 0.038, 0.4889, 0.4413], ["Ga", 0.2403, 0.7793, 0.4464], ["Ga", 0.4764, 0.9535, 0.4407], ["Ga", 0.7492, 0.2835, 0.4356], ["Ga", 0.5199, 0.5335, 0.4383], ["Ga", 0.7478, 0.6822, 0.4647], ["As", 0.1268, 0.3609, 0.3939], ["Sb", 0.3759, 0.1255, 0.4034], ["As", 0.124, 0.8863, 0.3973], ["Sb", 0.3614, 0.6389, 0.3982], ["As", 0.6184, 0.3896, 0.3948], ["Sb", 0.8658, 0.1202, 0.4021], ["As", 0.6278, 0.859, 0.4011], ["Sb", 0.8861, 0.6264, 0.4051], ["Ga", 0.0014, 0.2418, 0.354], ["Ga", 0.2462, 0.0068, 0.3546], ["Ga", 0.0099, 0.7531, 0.3557], ["Ga", 0.2405, 0.4998, 0.3544], ["Ga", 0.5061, 0.2472, 0.355], ["Ga", 0.7277, 0.9936, 0.3565], ["Ga", 0.509, 0.7527, 0.3548], ["Ga", 0.7498, 0.5091, 0.3547], ["As", 0.125, 0.125, 0.3098], ["Sb", 0.375, 0.375, 0.3098], ["As", 0.125, 0.625, 0.3098], ["Sb", 0.375, 0.875, 0.3098], ["As", 0.625, 0.125, 0.3098], ["Sb", 0.875, 0.375, 0.3098], ["As", 0.625, 0.625, 0.3098], ["Sb", 0.875, 0.875, 0.3098], ["Ga", 0.0087, 0.0, 0.2655], ["Ga", 0.2413, 0.25, 0.2655], ["Ga", 0.0087, 0.5, 0.2655], ["Ga", 0.2413, 0.75, 0.2655], ["Ga", 0.5087, 0.0, 0.2655], ["Ga", 0.7413, 0.25, 0.2655], ["Ga", 0.5087, 0.5, 0.2655], ["Ga", 0.7413, 0.75, 0.2655], ["As", 0.125, 0.375, 0.2213], ["Sb", 0.375, 0.125, 0.2213], ["As", 0.125, 0.875, 0.2213], ["Sb", 0.375, 0.625, 0.2213], ["As", 0.625, 0.375, 0.2213], ["Sb", 0.875, 0.125, 0.2213], ["As", 0.625, 0.875, 0.2213], ["Sb", 0.875, 0.625, 0.2213], ["Ga", 0.0087, 0.25, 0.177], ["Ga", 0.2413, 0.0, 0.177], ["Ga", 0.0087, 0.75, 0.177], ["Ga", 0.2413, 0.5, 0.177], ["Ga", 0.5087, 0.25, 0.177], ["Ga", 0.7413, 0.0, 0.177], ["Ga", 0.5087, 0.75, 0.177], ["Ga", 0.7413, 0.5, 0.177], ["As", 0.125, 0.125, 0.1328], ["Sb", 0.375, 0.375, 0.1328], ["As", 0.125, 0.625, 0.1328], ["Sb", 0.375, 0.875, 0.1328], ["As", 0.625, 0.125, 0.1328], ["Sb", 0.875, 0.375, 0.1328], ["As", 0.625, 0.625, 0.1328], ["Sb", 0.875, 0.875, 0.1328], ["Ga", 0.007, 0.0034, 0.09], ["Ga", 0.2453, 0.2444, 0.0877], ["Ga", 0.0101, 0.5015, 0.0899], ["Ga", 0.2511, 0.7406, 0.0886], ["Ga", 0.5149, 0.996, 0.0868], ["Ga", 0.7384, 0.2454, 0.0874], ["Ga", 0.505, 0.5031, 0.0893], ["Ga", 0.7424, 0.7477, 0.0897], ["As", 0.1261, 0.3769, 0.0477], ["Sb", 0.3891, 0.1301, 0.0419], ["As", 0.1246, 0.8688, 0.0506], ["Sb", 0.376, 0.615, 0.0396], ["As", 0.608, 0.3712, 0.0464], ["Sb", 0.8758, 0.12, 0.0431], ["As", 0.6275, 0.8558, 0.0425], ["Sb", 0.872, 0.6216, 0.0469], ["Ga", 0.9791, 0.2886, 0.008], ["Ga", 0.2452, 0.9868, 0.0116], ["Ga", 0.0257, 0.7324, 0.0088], ["Ga", 0.2257, 0.492, 0.9965], ["Ga", 0.4578, 0.3077, 0.9948], ["Ga", 0.7489, 0.9782, 0.0023], ["Ga", 0.5524, 0.6925, 0.9975], ["Ga", 0.7408, 0.4801, 0.0075], ["O", 0.1809, 0.5358, 0.4618], ["Ta", 0.602, 0.0014, 0.7055], ["Ta", 0.3559, 0.8029, 0.9225], ["O", 0.8182, 0.5703, 0.864], ["Ta", 0.8432, 0.4427, 0.5159], ["Ta", 0.4846, 0.0189, 0.8513], ["Ta", 0.7434, 0.5815, 0.9148], ["O", 0.2521, 0.8333, 0.6956], ["O", 0.7029, 0.2773, 0.796], ["O", 0.4522, 0.9929, 0.6882], ["O", 0.9356, 0.5294, 0.9323], ["O", 0.2581, 0.0069, 0.7446], ["O", 0.3815, 0.5541, 0.7031], ["O", 0.8133, 0.3311, 0.6657], ["O", 0.7633, 0.9672, 0.5758], ["O", 0.2441, 0.3089, 0.4924], ["Ta", 0.0797, 0.8593, 0.5277], ["O", 0.1638, 0.336, 0.8704], ["O", 0.7403, 0.4293, 0.9296], ["O", 0.0122, 0.765, 0.6983], ["O", 0.1887, 0.1008, 0.9767], ["Ta", 0.8469, 0.8081, 0.6958], ["Ta", 0.9145, 0.9542, 0.5977], ["Ta", 0.082, 0.4326, 0.7432], ["O", 0.0009, 0.7708, 0.9557], ["O", 0.496, 0.0034, 0.4928], ["Ta", 0.6507, 0.5526, 0.5915], ["Ta", 0.5525, 0.7679, 0.7799], ["Ta", 0.7898, 0.1515, 0.7727], ["O", 0.2984, 0.3814, 0.6437], ["O", 0.5, 0.1764, 0.8263], ["O", 0.7032, 0.7634, 0.7974], ["O", 0.9955, 0.4765, 0.8064], ["O", 0.5032, 0.6252, 0.8114], ["O", 0.3616, 0.8573, 0.4698], ["O", 0.3868, 0.0209, 0.5669], ["Ta", 0.5543, 0.3114, 0.8069], ["O", 0.6562, 0.5868, 0.9768], ["O", 0.4968, 0.5354, 0.6031], ["O", 0.5711, 0.8974, 0.748], ["O", 0.398, 0.7105, 0.8772], ["O", 0.2198, 0.7263, 0.9271], ["Ta", 0.2638, 0.3736, 0.9098], ["O", 0.1005, 0.5686, 0.8726], ["O", 0.8957, 0.1046, 0.6258], ["O", 0.9497, 0.5267, 0.6516], ["O", 0.1848, 0.8955, 0.8375], ["O", 0.5293, 0.4383, 0.6724], ["O", 0.1788, 0.0399, 0.8966], ["Ta", 0.0757, 0.6292, 0.9271], ["O", 0.8249, 0.9331, 0.9579], ["O", 0.7246, 0.5232, 0.6382], ["O", 0.7765, 0.0216, 0.8014], ["Ta", 0.0164, 0.4497, 0.6093], ["Ta", 0.2723, 0.9067, 0.7889], ["O", 0.334, 0.1721, 0.6802], ["O", 0.9964, 0.9444, 0.4915], ["O", 0.2244, 0.1793, 0.6031], ["O", 0.1739, 0.4795, 0.9395], ["O", 0.5968, 0.6049, 0.8945], ["Ta", 0.9644, 0.599, 0.8424], ["Ta", 0.2548, 0.6609, 0.5763], ["O", 0.8619, 0.1389, 0.7198], ["Ta", 0.4744, 0.5747, 0.8619], ["O", 0.7495, 0.8162, 0.495], ["Ta", 0.0338, 0.3042, 0.8286], ["O", 0.3537, 0.0191, 0.819], ["O", 0.1514, 0.5742, 0.7334], ["O", 0.3372, 0.3863, 0.9724], ["O", 0.9366, 0.7203, 0.8083], ["Ta", 0.7119, 0.8356, 0.5474], ["O", 0.3107, 0.9246, 0.9636], ["O", 0.3276, 0.2205, 0.9174], ["O", 0.9773, 0.4266, 0.487], ["O", 0.1496, 0.8029, 0.7687], ["O", 0.6455, 0.1148, 0.7433], ["O", 0.559, 0.6597, 0.7372], ["O", 0.7822, 0.7243, 0.9332], ["O", 0.309, 0.6346, 0.6286], ["O", 0.4894, 0.3916, 0.7628], ["O", 0.3969, 0.9599, 0.8977], ["O", 0.4303, 0.4563, 0.4749], ["O", 0.1151, 0.6154, 0.9882], ["O", 0.0662, 0.9938, 0.5796], ["O", 0.3613, 0.47, 0.8828], ["O", 0.1298, 0.5382, 0.5913], ["Ta", 0.8863, 0.844, 0.9173], ["O", 0.2629, 0.9581, 0.6325], ["Ta", 0.5315, 0.5038, 0.7238], ["O", 0.8188, 0.5909, 0.504], ["O", 0.6448, 0.0758, 0.9781], ["O", 0.708, 0.892, 0.6853], ["Ta", 0.8369, 0.8549, 0.808], ["O", 0.1432, 0.7598, 0.4907], ["O", 0.5478, 0.417, 0.8464], ["O", 0.3582, 0.7625, 0.5523], ["O", 0.6736, 0.1142, 0.6653], ["O", 0.978, 0.9673, 0.8967], ["O", 0.9145, 0.419, 0.5679], ["O", 0.8112, 0.8539, 0.8642], ["Ta", 0.65, 0.1684, 0.9342], ["O", 0.5589, 0.8581, 0.5465], ["Ta", 0.2848, 0.4588, 0.4932], ["O", 0.927, 0.8363, 0.5578], ["O", 0.9159, 0.2341, 0.796], ["Ta", 0.2331, 0.0316, 0.5854], ["O", 0.0784, 0.1516, 0.8386], ["O", 0.5483, 0.895, 0.8308], ["O", 0.9031, 0.8726, 0.6442], ["O", 0.9305, 0.4444, 0.7267], ["O", 0.4681, 0.7487, 0.9544], ["O", 0.1149, 0.1296, 0.4633], ["O", 0.8558, 0.863, 0.7469], ["O", 0.6064, 0.6283, 0.4662], ["Ta", 0.1991, 0.2426, 0.6586], ["O", 0.135, 0.7608, 0.5743], ["O", 0.2934, 0.5339, 0.5424], ["O", 0.5929, 0.086, 0.8908], ["O", 0.0176, 0.2874, 0.9538], ["O", 0.8058, 0.6572, 0.6979], ["O", 0.3855, 0.8022, 0.7838], ["O", 0.9806, 0.7207, 0.8883], ["Ta", 0.8956, 0.3597, 0.9287], ["Ta", 0.0688, 0.9986, 0.8526], ["Ta", 0.8172, 0.492, 0.6873], ["Ta", 0.2806, 0.0729, 0.9328], ["O", 0.6965, 0.4511, 0.5547], ["O", 0.7602, 0.3353, 0.486], ["O", 0.5469, 0.2762, 0.9501], ["O", 0.1364, 0.3366, 0.7848], ["O", 0.1408, 0.1008, 0.677], ["O", 0.939, 0.3498, 0.8737], ["O", 0.7071, 0.699, 0.5778], ["O", 0.1444, 0.3417, 0.7043], ["O", 0.8545, 0.3786, 0.9912], ["O", 0.7968, 0.2206, 0.9261], ["O", 0.2234, 0.9456, 0.5316], ["O", 0.9742, 0.947, 0.8123], ["Ta", 0.8158, 0.1747, 0.6671], ["Ta", 0.4083, 0.9091, 0.5262], ["Ta", 0.151, 0.737, 0.7195], ["O", 0.6919, 0.4718, 0.7232], ["Ta", 0.2853, 0.0155, 0.6877], ["Ta", 0.3909, 0.5031, 0.649], ["O", 0.0664, 0.3142, 0.6305]]}, "structure_after_r2scan": {"lattice_angstrom": [[11.814, 0.0, 0.0], [0.0, 11.814, 0.0], [0.0, 0.0, 33.367]], "sites_fractional": [["Ga", 0.0275, 0.0173, 0.4429], ["Ga", 0.2161, 0.229, 0.443], ["Ga", 0.0388, 0.4851, 0.4389], ["Ga", 0.2435, 0.7795, 0.445], ["Ga", 0.4782, 0.952, 0.4393], ["Ga", 0.7486, 0.2817, 0.4345], ["Ga", 0.5195, 0.5311, 0.4357], ["Ga", 0.7471, 0.6813, 0.462], ["As", 0.1286, 0.3582, 0.3922], ["Sb", 0.379, 0.1247, 0.4032], ["As", 0.1255, 0.8864, 0.3965], ["Sb", 0.3615, 0.6389, 0.3974], ["As", 0.6202, 0.3888, 0.3935], ["Sb", 0.8649, 0.1185, 0.4019], ["As", 0.6298, 0.8569, 0.401], ["Sb", 0.8899, 0.6257, 0.4045], ["Ga", 0.9996, 0.2398, 0.3535], ["Ga", 0.2476, 0.0082, 0.3542], ["Ga", 0.0113, 0.7534, 0.3551], ["Ga", 0.2406, 0.5001, 0.3538], ["Ga", 0.5067, 0.2462, 0.3542], ["Ga", 0.7271, 0.9925, 0.356], ["Ga", 0.509, 0.7528, 0.3542], ["Ga", 0.7521, 0.5101, 0.3544], ["As", 0.125, 0.125, 0.3098], ["Sb", 0.375, 0.375, 0.3098], ["As", 0.125, 0.625, 0.3098], ["Sb", 0.375, 0.875, 0.3098], ["As", 0.625, 0.125, 0.3098], ["Sb", 0.875, 0.375, 0.3098], ["As", 0.625, 0.625, 0.3098], ["Sb", 0.875, 0.875, 0.3098], ["Ga", 0.0087, 0.0, 0.2655], ["Ga", 0.2413, 0.25, 0.2655], ["Ga", 0.0087, 0.5, 0.2655], ["Ga", 0.2413, 0.75, 0.2655], ["Ga", 0.5087, 0.0, 0.2655], ["Ga", 0.7413, 0.25, 0.2655], ["Ga", 0.5087, 0.5, 0.2655], ["Ga", 0.7413, 0.75, 0.2655], ["As", 0.125, 0.375, 0.2213], ["Sb", 0.375, 0.125, 0.2213], ["As", 0.125, 0.875, 0.2213], ["Sb", 0.375, 0.625, 0.2213], ["As", 0.625, 0.375, 0.2213], ["Sb", 0.875, 0.125, 0.2213], ["As", 0.625, 0.875, 0.2213], ["Sb", 0.875, 0.625, 0.2213], ["Ga", 0.0087, 0.25, 0.177], ["Ga", 0.2413, 0.0, 0.177], ["Ga", 0.0087, 0.75, 0.177], ["Ga", 0.2413, 0.5, 0.177], ["Ga", 0.5087, 0.25, 0.177], ["Ga", 0.7413, 0.0, 0.177], ["Ga", 0.5087, 0.75, 0.177], ["Ga", 0.7413, 0.5, 0.177], ["As", 0.125, 0.125, 0.1328], ["Sb", 0.375, 0.375, 0.1328], ["As", 0.125, 0.625, 0.1328], ["Sb", 0.375, 0.875, 0.1328], ["As", 0.625, 0.125, 0.1328], ["Sb", 0.875, 0.375, 0.1328], ["As", 0.625, 0.625, 0.1328], ["Sb", 0.875, 0.875, 0.1328], ["Ga", 0.0081, 0.0022, 0.0906], ["Ga", 0.2479, 0.2434, 0.0878], ["Ga", 0.0099, 0.5003, 0.0888], ["Ga", 0.2507, 0.7419, 0.0891], ["Ga", 0.5154, 0.9969, 0.0867], ["Ga", 0.7405, 0.2448, 0.087], ["Ga", 0.5072, 0.5024, 0.0887], ["Ga", 0.7443, 0.745, 0.0887], ["As", 0.1331, 0.3765, 0.0467], ["Sb", 0.3908, 0.1298, 0.0399], ["As", 0.1261, 0.8705, 0.0499], ["Sb", 0.3766, 0.6179, 0.0399], ["As", 0.6117, 0.3712, 0.0441], ["Sb", 0.8804, 0.1188, 0.0427], ["As", 0.6292, 0.8597, 0.0417], ["Sb", 0.87, 0.6162, 0.0433], ["Ga", 0.9958, 0.2766, 0.0066], ["Ga", 0.2447, 0.9886, 0.0093], ["Ga", 0.0302, 0.7297, 0.0097], ["Ga", 0.2345, 0.4931, 0.996], ["Ga", 0.4639, 0.3064, 0.993], ["Ga", 0.753, 0.9813, 0.0015], ["Ga", 0.5438, 0.7054, 0.9981], ["Ga", 0.746, 0.47, 0.0012], ["O", 0.1817, 0.5329, 0.4596], ["Ta", 0.6106, 0.0054, 0.7047], ["Ta", 0.3579, 0.8089, 0.9193], ["O", 0.8101, 0.5629, 0.8726], ["Ta", 0.8436, 0.437, 0.5143], ["Ta", 0.4867, 0.0292, 0.8495], ["Ta", 0.719, 0.5923, 0.9201], ["O", 0.2589, 0.8331, 0.6955], ["O", 0.7056, 0.2751, 0.7964], ["O", 0.4589, 0.9958, 0.688], ["O", 0.9617, 0.5219, 0.936], ["O", 0.2596, 0.0076, 0.7436], ["O", 0.3873, 0.5641, 0.7031], ["O", 0.8191, 0.3327, 0.665], ["O", 0.7675, 0.9616, 0.5766], ["O", 0.2423, 0.3082, 0.4912], ["Ta", 0.0843, 0.8603, 0.5269], ["O", 0.1676, 0.3276, 0.8721], ["O", 0.7511, 0.4464, 0.9417], ["O", 0.0216, 0.766, 0.6995], ["O", 0.189, 0.1033, 0.9734], ["Ta", 0.8572, 0.8082, 0.6963], ["Ta", 0.9194, 0.9517, 0.5976], ["Ta", 0.082, 0.4341, 0.7463], ["O", 0.0078, 0.7684, 0.956], ["O", 0.4961, 0.0069, 0.4913], ["Ta", 0.6513, 0.5472, 0.5909], ["Ta", 0.5594, 0.7728, 0.7795], ["Ta", 0.7989, 0.1547, 0.7727], ["O", 0.2994, 0.384, 0.6464], ["O", 0.4944, 0.1878, 0.8251], ["O", 0.7048, 0.7668, 0.8008], ["O", 0.9957, 0.476, 0.8042], ["O", 0.5008, 0.6257, 0.8073], ["O", 0.3649, 0.8575, 0.4688], ["O", 0.3893, 0.025, 0.5659], ["Ta", 0.5593, 0.3189, 0.807], ["O", 0.6419, 0.5981, 0.976], ["O", 0.4971, 0.528, 0.6024], ["O", 0.5816, 0.8968, 0.746], ["O", 0.3959, 0.7187, 0.8722], ["O", 0.2249, 0.7284, 0.9243], ["Ta", 0.2719, 0.3742, 0.9096], ["O", 0.1013, 0.5638, 0.8721], ["O", 0.8989, 0.1023, 0.6253], ["O", 0.9496, 0.529, 0.6488], ["O", 0.1968, 0.8974, 0.8384], ["O", 0.5321, 0.4437, 0.6734], ["O", 0.1933, 0.0658, 0.8902], ["Ta", 0.084, 0.6292, 0.9278], ["O", 0.8333, 0.9332, 0.9578], ["O", 0.725, 0.5221, 0.6381], ["O", 0.7946, 0.0236, 0.8004], ["Ta", 0.0215, 0.4502, 0.6082], ["Ta", 0.2774, 0.9088, 0.7883], ["O", 0.3379, 0.1736, 0.6795], ["O", 0.001, 0.9464, 0.4912], ["O", 0.2265, 0.1799, 0.6041], ["O", 0.1883, 0.4857, 0.9383], ["O", 0.5827, 0.6145, 0.8933], ["Ta", 0.9567, 0.5811, 0.8477], ["Ta", 0.2615, 0.6616, 0.5753], ["O", 0.8659, 0.1394, 0.7188], ["Ta", 0.4672, 0.5798, 0.8581], ["O", 0.7539, 0.8111, 0.4947], ["Ta", 0.0379, 0.3074, 0.8302], ["O", 0.3581, 0.0258, 0.8157], ["O", 0.1561, 0.5702, 0.7343], ["O", 0.3445, 0.3876, 0.9703], ["O", 0.9275, 0.7046, 0.813], ["Ta", 0.7149, 0.8325, 0.5467], ["O", 0.3091, 0.9283, 0.96], ["O", 0.3447, 0.2248, 0.9178], ["O", 0.9742, 0.4206, 0.4834], ["O", 0.1568, 0.8011, 0.7685], ["O", 0.652, 0.1142, 0.7432], ["O", 0.5707, 0.6673, 0.7359], ["O", 0.7809, 0.7286, 0.9329], ["O", 0.3157, 0.6379, 0.6281], ["O", 0.4952, 0.3965, 0.7624], ["O", 0.4011, 0.9672, 0.8953], ["O", 0.4275, 0.4528, 0.4712], ["O", 0.1253, 0.6184, 0.988], ["O", 0.071, 0.9925, 0.5791], ["O", 0.3585, 0.4701, 0.8777], ["O", 0.1368, 0.5385, 0.592], ["Ta", 0.895, 0.8416, 0.9185], ["O", 0.268, 0.9591, 0.6325], ["Ta", 0.536, 0.5114, 0.7245], ["O", 0.8147, 0.5822, 0.5006], ["O", 0.6558, 0.0781, 0.9737], ["O", 0.7228, 0.901, 0.6852], ["Ta", 0.848, 0.848, 0.81], ["O", 0.1464, 0.762, 0.4894], ["O", 0.5565, 0.4279, 0.8456], ["O", 0.3635, 0.7644, 0.5514], ["O", 0.6768, 0.1197, 0.6643], ["O", 0.0017, 0.9558, 0.8995], ["O", 0.924, 0.4205, 0.5655], ["O", 0.8209, 0.8623, 0.8658], ["Ta", 0.6573, 0.1754, 0.9314], ["O", 0.563, 0.8613, 0.544], ["Ta", 0.2846, 0.4572, 0.4915], ["O", 0.9321, 0.835, 0.5571], ["O", 0.9216, 0.2453, 0.7932], ["Ta", 0.2373, 0.0342, 0.5854], ["O", 0.0576, 0.1499, 0.8394], ["O", 0.5524, 0.9074, 0.8281], ["O", 0.913, 0.8683, 0.6437], ["O", 0.9347, 0.4491, 0.7252], ["O", 0.4686, 0.7554, 0.9513], ["O", 0.119, 0.1263, 0.46], ["O", 0.8626, 0.8535, 0.7488], ["O", 0.605, 0.6297, 0.4626], ["Ta", 0.1989, 0.2451, 0.6609], ["O", 0.1407, 0.7594, 0.5729], ["O", 0.2948, 0.538, 0.5401], ["O", 0.5979, 0.0975, 0.8873], ["O", 0.0282, 0.2851, 0.9508], ["O", 0.8115, 0.6597, 0.6956], ["O", 0.3924, 0.8077, 0.7821], ["O", 0.9782, 0.7113, 0.8895], ["Ta", 0.9065, 0.3661, 0.9309], ["Ta", 0.0775, 0.9974, 0.8539], ["Ta", 0.821, 0.4933, 0.686], ["Ta", 0.2868, 0.0798, 0.931], ["O", 0.7012, 0.4458, 0.5549], ["O", 0.7581, 0.3295, 0.4854], ["O", 0.5578, 0.284, 0.9486], ["O", 0.1438, 0.3388, 0.7879], ["O", 0.1447, 0.1011, 0.6779], ["O", 0.9453, 0.3735, 0.8725], ["O", 0.7027, 0.6941, 0.5756], ["O", 0.142, 0.337, 0.707], ["O", 0.8703, 0.3654, 0.9917], ["O", 0.7998, 0.2361, 0.9206], ["O", 0.2278, 0.9473, 0.5309], ["O", 0.9879, 0.9327, 0.8137], ["Ta", 0.8206, 0.1759, 0.6662], ["Ta", 0.4111, 0.9128, 0.525], ["Ta", 0.1611, 0.7342, 0.7195], ["O", 0.6964, 0.4765, 0.7223], ["Ta", 0.2916, 0.0173, 0.6874], ["Ta", 0.3937, 0.5057, 0.6495], ["O", 0.0709, 0.3153, 0.6308]]}, "definitions": "The barrier for holes is the channel's valence edge less the insulator's, and that for electrons is the insulator's conduction edge less the channel's. By our own rule, the glass's valence edge passes over one filled level for every 20 anions, which in oxides usually puts it 0.2 to 0.7 eV under the highest, and with nitrogen can put it further. Its conduction edge passes over up to as many empty levels that are spread over fewer than ten atoms.", "run_times": ["r²SCAN and HSE06 on the channel's crystal in our DFT code (8 atoms): 91 s on 16 vCPUs (AMD EPYC).", "melt, quench and vibrations of the glass with PET-MAD, 6 runs (98 atoms): 900 to 1,981 s each on 4 vCPUs (AMD EPYC, Intel Xeon).", "r²SCAN relaxation of the glass in our DFT code, 6 runs (98 atoms): 135 to 507 s each on 16 vCPUs (AMD EPYC, Intel Xeon).", "levels of the glass in our DFT code, once with HSE06 and twice with dielectric-dependent PBE0, 6 runs (98 atoms): 205 to 414 s each on 16 vCPUs (AMD EPYC).", "melt and quench of the insulator on the channel with PET-MAD, 10 runs (233 atoms): 555 to 1,375 s each on 16 vCPUs (AMD EPYC, Intel Xeon).", "r²SCAN relaxation of the stack in our DFT code, 10 runs (233 atoms): 242 to 580 s each on 16 vCPUs (AMD EPYC, Intel Xeon)."]}